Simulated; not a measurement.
{"subject": "Diffusion of one S adatom on Ag(110)", "series": ["Adatoms on Ag(110), in which the adatom changes", "S adatoms on metals' fcc (110) faces, in which the substrate's metal changes"], "substrate": "The cell has Ag₈₄ and one adatom, in 11.53 × 12.23 Å at 90°, and is 24.1 Å high. It was cut from the fcc crystal (a = 4.077 Å in r²SCAN+rVV10), with close-packed rows along x, and its lowest 36 atoms are held. The clean slab was relaxed in each semilocal method, also from one random shake, which found nothing lower by over 0.02 eV. No other reconstruction was tried, whatever the real face does.", "method": {"r²SCAN+rVV10": "Plane-wave PAW in the DFT code, with a cutoff of 450 eV (the middle of a smooth one), 3 × 3 k-points centred on Γ, Gaussian smearing of 0.15 eV extrapolated to zero, and a dipole correction. Sites and saddles were run without spin, unless a test of each found a lower magnetic state. Each site and saddle is converged to 0.03 eV/Å on DFT's own forces, and each saddle's DFT curvature along its path is negative or nearly zero, unless a doubt says otherwise. Forces had an SCF tolerance of 1e-6 eV an atom, which is looser than the default. Each energy had the default, and the program's search for lower electronic states.", "PBEsol": "Converged in the same way at its own lattice constant (-0.6%), with a cutoff of 420 eV. Its points began at r²SCAN+rVV10's, and it had no search of its own for other sites or paths.", "RPBE": "Converged in the same way at its own lattice constant (+3.3%), with a cutoff of 420 eV. Its points began at r²SCAN+rVV10's, and it had no search of its own for other sites or paths.", "search": "The learned potential PET-MAD-S v1.6.0, corrected to this case's 11 r²SCAN+rVV10 points, proposed the structures. From 7 unlike places it found 1 site and traced 2 paths between sites. Exchange with the surface's atoms isn't covered. Every energy here is DFT's, but which sites a saddle joins, and the stability of each point in other directions, rest on that corrected potential.", "left_out": "The energies have no zero-point or thermal part, and no spin–orbit coupling. The cell is neutral, and the surface has no defects but those named."}, "known_errors": ["Against 87 measured barriers on flat faces, mostly of metals, r²SCAN+rVV10's median error is 26% (0.08 eV), more often too high than too low, which misses our mark of 20%. Between cases that share an adatom or a substrate and differ by over 0.1 eV, it has the right order in 169 of 186 pairs, with a mean error of 47% of the mean difference. The measurements have errors too, and those of different laboratories sometimes differ severalfold. On the 67 that all three have, the median errors are 25% in r²SCAN+rVV10, 26% in PBEsol and 19% in RPBE.", "Against 26 measured adsorption energies of metal atoms, nearly all on metals, r²SCAN+rVV10's median error is 26% (0.53 eV; always guessing the measured median gives 15%), and it binds too strongly in 21. That misses our mark of 10%.", "A harder search from other starts, begun on another potential, was made for 24 random cases of this sort. It changed none of 31 barriers by over 0.03 eV, and 2 more had a value in only one of the searches. Rearranged structures are only met by chance, and it met one over 0.1 eV below the usual search's lowest in 1 of those cases. In one its lowest site was 1.6 eV (20%) higher.", "In 15 random cases on flat metals, two more layers with a finer k-mesh and more vacuum changed barriers by a mean of 0.01 eV (2% of their mean size) and at most 0.03 eV, and adsorption energies by a mean of 0.04 eV (1% or less of their mean size) and at most 0.14 eV. In 1 case the larger cell gave no barrier. In one more the two cells' lowest sites were unlike structures, 2.8 eV apart.", "In 11 random cases on flat metals, a wider cell changed barriers by a mean of 0.01 eV (3% of their mean size) and at most 0.07 eV, and adsorption energies by a mean of 0.04 eV (1% of their mean size) and at most 0.11 eV. In one more the two cells' lowest sites were unlike structures, 1.1 eV apart."], "meanings": "An adsorption energy is from the clean slab and the free atom, and is negative where the atom binds. A barrier for hopping is the highest saddle on the lowest route that was found from the adatom's lowest site to a copy of it, less that site's energy. A structure counts as rearranged, and not as a site, if an atom of the slab has left its place, or if the adatom lies over 2 Å below where it would touch the slab from above (by covalent radii).", "energies_eV": {"barrier for hopping, in the easiest direction": {"r²SCAN+rVV10": 0.339, "PBEsol": 0.335, "RPBE": 0.267}, "barrier for hopping, in any other direction": {"r²SCAN+rVV10": 0.944, "PBEsol": 0.908, "RPBE": 0.636}, "adsorption energy": {"r²SCAN+rVV10": -4.35, "PBEsol": -4.506, "RPBE": -3.514}}, "agreement_between_methods": ["The barrier for hopping spans 0.072 eV among these 3 methods, or 23% of their mean size.", "The adsorption energy spans 0.992 eV among these 3 methods, or 24% of their mean size.", "They agree on the sign of each energy that more than one of them gives."], "rates_per_second": {"about": "At 25, 100, 250 and 400 °C, for crossing one copy of that saddle from the site that its barrier counts from, by transition-state theory with no tunnelling or recrossing. Every method takes r²SCAN+rVV10's prefactors, which treat the adatom alone, on a held slab, as a quantum harmonic oscillator. The prefactors haven't been checked against measurements, and an error of 0.1 eV in a barrier changes a rate 49-fold at 25 °C and 5.6-fold at 400 °C.", "hopping, in the easiest direction": {"prefactor": "2.2e12, 2.2e12, 2.2e12, 2.2e12 (from vibrations of 3.5, 4.3 and 6.4 THz at the site, and 5.9 and 7.4 THz across the saddle)", "r²SCAN+rVV10": "4.0e6, 5.8e7, 1.2e9, 6.4e9", "PBEsol": "4.7e6, 6.5e7, 1.3e9, 6.9e9", "RPBE": "6.7e7, 5.4e8, 5.9e9, 2.2e10", "fastest_over_slowest": "16, 9.4, 4.9, 3.5"}, "hopping, in any other direction": {"prefactor": "1.5e12, 1.6e12, 1.6e12, 1.6e12 (from vibrations of 3.5, 4.3 and 6.4 THz at the site, and 7.1 and 8.5 THz across the saddle)", "r²SCAN+rVV10": "1.7e-4, 2.8e-1, 1.3e3, 1.4e5", "PBEsol": "6.9e-4, 8.6e-1, 2.9e3, 2.6e5", "RPBE": "2.7e1, 4.0e3, 1.2e6, 2.8e7", "fastest_over_slowest": "1.6e5, 1.4e4, 9.3e2, 2.0e2"}}, "routes_in_r²SCAN+rVV10": {"barrier for hopping, in the easiest direction": "The route runs along the close-packed rows. On the corrected potential the route has 1 move, of 2.9 Å, and advances by (2.9, 0.0) Å.", "barrier for hopping, in any other direction": "The route runs across the close-packed rows. On the corrected potential the route has 1 move, of 4.1 Å, and advances by (0.0, 4.1) Å."}, "sites_and_saddles_in_r²SCAN+rVV10": {"lowest site": {"place": "a hollow of the trough", "nearest_neighbours_A": "1 Ag at 2.58, 4 Ag at 2.64", "height_over_the_clean_slab's_outermost_atom_A": 1.06, "most_displaced_atom_of_the_slab": "Ag, by 0.20 Å", "adatom's_Bader_charge_e": -0.71, "adatom's_Hirshfeld_moment_muB": 0.0, "change_in_the_work_function_eV": 0.22, "atoms_around_the_adatom_A": "S 0.00 0.00 0.00; Ag 0.00 0.00 -2.58; Ag -1.47 1.95 -0.99; Ag 1.47 1.95 -0.99; Ag -1.47 -1.95 -0.99; Ag 1.47 -1.95 -0.99; Ag 2.92 0.00 -2.45; Ag -2.92 0.00 -2.45"}, "saddle of the hop in the easiest direction": {"energy_over_the_lowest_site_eV": 0.339, "place": "a long bridge, in the trough", "nearest_neighbours_A": "2 Ag at 2.44, 2 Ag at 2.69", "height_over_the_clean_slab's_outermost_atom_A": 0.99, "most_displaced_atom_of_the_slab": "Ag, by 0.23 Å", "adatom's_Bader_charge_e": -0.69, "adatom's_Hirshfeld_moment_muB": 0.0, "change_in_the_work_function_eV": 0.21, "adatom's_rough_share_of_the_motion_along_the_path": 0.86, "atoms_around_the_adatom_A": "S 0.00 0.00 0.00; Ag 0.00 -2.26 -0.93; Ag 0.00 2.26 -0.93; Ag -1.45 0.00 -2.26; Ag 1.45 0.00 -2.27; Ag -2.90 -2.09 -0.98; Ag -2.90 2.09 -0.98; Ag 2.90 2.09 -0.98; Ag 2.90 -2.09 -0.98"}, "saddle of the hop in another direction": {"energy_over_the_lowest_site_eV": 0.944, "place": "a short bridge, on a row", "nearest_neighbours_A": "2 Ag at 2.34", "height_over_the_clean_slab's_outermost_atom_A": 1.78, "most_displaced_atom_of_the_slab": "Ag, by 0.16 Å", "adatom's_Bader_charge_e": -0.61, "adatom's_Hirshfeld_moment_muB": 0.0, "change_in_the_work_function_eV": 0.52, "adatom's_rough_share_of_the_motion_along_the_path": 0.94, "atoms_around_the_adatom_A": "S 0.00 0.00 0.00; Ag 1.59 0.00 -1.72; Ag -1.59 0.00 -1.71; Ag 0.00 2.01 -3.09; Ag 0.00 -2.01 -3.09; Ag 1.44 -4.07 -1.77; Ag -1.44 -4.07 -1.77; Ag 1.44 4.07 -1.77; Ag -1.44 4.07 -1.77"}}, "clean_surface": {"work_function_eV": {"r²SCAN+rVV10": 4.19, "PBEsol": 4.29, "RPBE": 3.98}, "top_layer's_d_band_centre_from_the_Fermi_level_eV": {"r²SCAN+rVV10": {"Ag": -4.32}}}, "free_atom": {"moment_muB": {"r²SCAN+rVV10": 2.0, "PBEsol": 2.0, "RPBE": 2.0}}, "run_times": ["r²SCAN+rVV10 relaxation of a bulk metal in the DFT code (1 atoms): 8 s on 8 vCPUs (AMD EPYC).", "r²SCAN+rVV10 relaxation of a clean slab (84 atoms): 518 s on 16 vCPUs (AMD EPYC).", "search for sites and paths on the learned potential PET-MAD-S v1.6.0 (85 atoms): 90 s on 8 vCPUs (Intel Xeon).", "r²SCAN+rVV10 single points that steer the search in the DFT code, 2 runs (85 atoms): 13 to 18 s each on one H100.", "search for sites and paths on the learned potential PET-MAD-S v1.6.0, corrected to the DFT points so far, 2 runs (85 atoms): 336 to 348 s each on 8 vCPUs (AMD EPYC, Intel Xeon).", "r²SCAN+rVV10 points that settle a minimum, and its search for lower states, in the DFT code (85 atoms): 56 s on one H100.", "r²SCAN+rVV10 points that settle a saddle, and its search for lower states, in the DFT code, 2 runs (85 atoms): 44 to 47 s each on one H100.", "r²SCAN+rVV10 single point of a clean slab, with the search for lower states, in the DFT code (84 atoms): 584 s on 16 vCPUs (AMD EPYC).", "r²SCAN+rVV10 states of a free atom in the DFT code (1 atoms): 236 s on 8 vCPUs (AMD EPYC).", "r²SCAN+rVV10 single points for the adatom's vibrations in the DFT code, 3 runs (85 atoms): 23 to 30 s each on one H100.", "PBEsol relaxation of a bulk metal in the DFT code (1 atoms): 8 s on 8 vCPUs (AMD EPYC).", "PBEsol relaxation of a clean slab, 2 runs (84 atoms): 24 to 316 s each on 16 vCPUs (AMD EPYC).", "PBEsol single point of a clean slab, with the search for lower states, in the DFT code (84 atoms): 492 s on 16 vCPUs (AMD EPYC).", "PBEsol states of a free atom in the DFT code (1 atoms): 37 s on 8 vCPUs (AMD EPYC).", "PBEsol points that settle a minimum, and its search for lower states, in the DFT code (85 atoms): 29 s on one H100.", "PBEsol points that settle a saddle, and its search for lower states, in the DFT code, 2 runs (85 atoms): 39 to 56 s each on one H100.", "RPBE relaxation of a bulk metal in the DFT code (1 atoms): 8 s on 8 vCPUs (AMD EPYC).", "RPBE relaxation of a clean slab, 2 runs (84 atoms): 24 to 328 s each on 16 vCPUs (AMD EPYC).", "RPBE single point of a clean slab, with the search for lower states, in the DFT code (84 atoms): 362 s on 16 vCPUs (AMD EPYC).", "RPBE states of a free atom in the DFT code (1 atoms): 31 s on 8 vCPUs (AMD EPYC).", "RPBE points that settle a minimum, and its search for lower states, in the DFT code (85 atoms): 27 s on one H100.", "RPBE points that settle a saddle, and its search for lower states, in the DFT code, 2 runs (85 atoms): 46 to 47 s each on one H100."]}